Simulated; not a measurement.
{"formula": "MgZn3Te4", "space_group": "I-42m", "property": "infrared spectrum", "method": {"name": "r²SCAN+rVV10, from the harmonic vibrations at Γ and the Born charges, with the response to a field in r²SCAN", "program": "dft", "known_error": "In our tests of r²SCAN on 200 measured infrared and Raman lines of 41 crystals, half of the frequencies were within 1.6% and nine in ten within 7%, soft ones worst, but no intensity was compared with a measurement."}, "notes": ["By symmetry, the optical modes are 2A1 + 2B1, seen in Raman spectra alone; 4B2 + 6E, seen in both Raman and infrared spectra; and A2, seen in neither.", "Only a few kinds of bond are examined in naming a mode's motion, so it may also stretch others.", "The lines are at their harmonic, transverse frequencies. Stability away from Γ wasn't calculated. Intensities are areas, averaged over directions and for a mole of the formula as it's written. A relative one has the largest as 100, and is null where symmetry forbids the line. Brackets give the direction of the field that is absorbed. Only the main shares of the kinetic energy are given.", "The values leave out spin–orbit coupling.", "The remaining notes are on the crystal's structure and ground state.", "The gap in r²SCAN+rVV10 is typically 20 to 30% too narrow, by our tests.", "With spin–orbit coupling a gap in r²SCAN+rVV10 is usually too narrow, so it needn't be nearer the real one than the gap without."], "structure": {"cell": {"a": 6.179, "c": 12.318}, "sites": [["Mg", "2a", 0, 0, 0], ["Zn", "2b", 0, 0, 0.5], ["Zn", "4d", 0, 0.5, 0.25], ["Te", "8i", 0.2409, 0.2409, 0.3713]], "relaxed_in": "r²SCAN+rVV10", "starting_structure": "a calculated one from the Alexandria database"}, "values": {"infrared_active_lines": 10, "strongest_line_cm-1": 260, "its_intensity_km_per_mol": 368, "total_intensity_km_per_mol": 1357, "highest_polar_longitudinal_frequency_cm-1": 277, "lines": [{"frequency_cm-1": 55, "symmetry": "E (⊥ c)", "relative_intensity": 0, "raman_active": true, "kinetic_energy": "Te 61%, Zn 34%"}, {"frequency_cm-1": 66, "symmetry": "B1", "relative_intensity": null, "raman_active": true, "kinetic_energy": "Zn 55%, Te 45%"}, {"frequency_cm-1": 74, "symmetry": "B2 (∥ c)", "relative_intensity": 0, "raman_active": true, "kinetic_energy": "Te 63%, Zn 26%"}, {"frequency_cm-1": 75, "symmetry": "E (⊥ c)", "relative_intensity": 0, "raman_active": true, "kinetic_energy": "Te 63%, Zn 34%"}, {"frequency_cm-1": 127, "symmetry": "A1", "relative_intensity": null, "raman_active": true, "kinetic_energy": "Te 100%"}, {"frequency_cm-1": 128, "symmetry": "A2", "relative_intensity": null, "raman_active": false, "kinetic_energy": "Te 100%"}, {"frequency_cm-1": 140, "symmetry": "A1", "relative_intensity": null, "raman_active": true, "kinetic_energy": "Te 100%"}, {"frequency_cm-1": 165, "symmetry": "E (⊥ c)", "relative_intensity": 0, "raman_active": true, "kinetic_energy": "Zn 87%", "motion": "stretches Zn–Te"}, {"frequency_cm-1": 172, "symmetry": "E (⊥ c)", "relative_intensity": 78, "raman_active": true, "kinetic_energy": "Zn 58%, Te 42%", "motion": "stretches Zn–Te"}, {"frequency_cm-1": 173, "symmetry": "B1", "relative_intensity": null, "raman_active": true, "kinetic_energy": "Te 55%, Zn 45%", "motion": "stretches Zn–Te"}, {"frequency_cm-1": 175, "symmetry": "E (⊥ c)", "relative_intensity": 67, "raman_active": true, "kinetic_energy": "Zn 60%, Te 40%", "motion": "stretches Zn–Te"}, {"frequency_cm-1": 176, "symmetry": "B2 (∥ c)", "relative_intensity": 55, "raman_active": true, "kinetic_energy": "Zn 79%, Te 21%", "motion": "stretches Zn–Te"}, {"frequency_cm-1": 184, "symmetry": "B2 (∥ c)", "relative_intensity": 21, "raman_active": true, "kinetic_energy": "Zn 65%, Te 35%", "motion": "stretches Zn–Te"}, {"frequency_cm-1": 260, "symmetry": "E (⊥ c)", "relative_intensity": 100, "raman_active": true, "kinetic_energy": "Mg 88%", "motion": "stretches Mg–Te"}, {"frequency_cm-1": 265, "symmetry": "B2 (∥ c)", "relative_intensity": 46, "raman_active": true, "kinetic_energy": "Mg 86%", "motion": "stretches Mg–Te"}]}, "ground_state": {"method": "r²SCAN+rVV10", "program": "dft", "energy_above_hull_meV_per_atom": 14, "magnetic_order": "none"}, "notes_on_the_results": {"notes": ["The Born charges, as means over directions and each element's atoms, are 1.90 for Mg, 2.03 for Zn and −2.00 for Te."]}, "run_times": {"this_property": ["r²SCAN+rVV10 finite-difference Γ-point phonons with their ground state (8 atoms, 75 k-points): 35 s on 16 vCPUs (AMD EPYC).", "r²SCAN DFPT permittivity and Born charges with their ground state (8 atoms, 75 k-points, 7×7×7 k-mesh for the density and further k-points of its own for the field's response): 39 s on 16 vCPUs (AMD EPYC).", "Together these used 20 vCPU-minutes."]}}